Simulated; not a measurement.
{"formula": "FeNiIrZn", "space_group": "I-4m2", "property": "magnetocrystalline anisotropy and orbital moments", "method": {"name": "r²SCAN with spin–orbit coupling, in the projected form, by second variation, summed by tetrahedra", "program": "dft", "known_error": "On 20 ferromagnetic metals in our tests, given their measured structures and orders, it had the measured easy direction for 16 and the anisotropy constant within a factor of two for 10, but another order can reverse its sign. r²SCAN has no unique form for spins that can tilt. On 60 random magnets with small cells, in the DFT code but with smearing, older PAW data and coarser k-meshes, the spin–orbit part in its multicollinear form, which we trust less, differed from the projected form's by a median of 21%, and had the other sign for 6. In the projected form, second variation came within 10% of self-consistent runs for 56 of the 58 of those that had both."}, "notes": ["The anisotropy field is 2K/M, the magnetic hardness is √(K/μ₀M²), and the bound on the energy product is for a coercivity as large as that field.", "With so heavy an element, second variation can be a third off a self-consistent result.", "The anisotropy is for 0 K, and includes the dipolar energy. We haven't tested the orbital moments against measurements.", "The remaining notes are on the crystal's structure and ground state.", "r²SCAN puts the magnetic metals Cr, Fe and Co too low in energy beside many of their compounds, so one that has been made can seem unstable, most of all where that element is among its competing phases.", "r²SCAN can give a metal moments that are too large, or that the real one lacks, and can choose the wrong order."], "structure": {"cell": {"a": 3.976, "c": 6.396}, "sites": [["Fe", "2a", 0, 0, 0], ["Ni", "2c", 0, 0.5, 0.25], ["Ir", "2d", 0, 0.5, 0.75], ["Zn", "2b", 0, 0, 0.5]], "relaxed_in": "r²SCAN", "starting_structure": "a calculated one from the Alexandria database"}, "values": {"anisotropy_constant_MJ_per_m3": 3.29, "anisotropy_energy_meV_per_magnetic_atom": 0.52, "easy_axis": "c", "direction_is_clear_of_the_k_point_error": true, "anisotropy_field_T": 8.4, "magnetic_hardness_parameter": 2.06, "bound_on_the_energy_product_kJ_per_m3": 194, "spin_magnetisation_T": 0.99, "orbital_moments_μB": {"spins along c": {"Fe": 0.087, "Ni": 0.01, "Ir": 0.071}, "spins along a": {"Fe": 0.081, "Ni": 0.021, "Ir": 0.075}}}, "ground_state": {"method": "r²SCAN", "program": "dft", "energy_above_hull_meV_per_atom": 10, "magnetic_order": "ferromagnetic"}, "notes_on_the_results": {"notes": ["Spin–orbit coupling is added to the collinear state by second variation. In r²SCAN the spin moments within atomic spheres are Fe 3.25, Ni 0.69, Ir 0.52 μB. The magnetic atoms are taken to be those of Fe and Ni.", "The easy axis is c. Spins at right angles to it, along a, cost 0.52 meV per magnetic atom more, so K = 3.29 MJ/m³, to within about 0.08 from the k-points and how they are summed.", "In meV per magnetic atom, the energy along a less that along c is made of +0.51 from spin–orbit coupling in second variation with smearing, +0.01 from removing the smearing and +0.00 from the dipolar fields between the atoms (without a sample's shape). Half the change in each element's spin–orbit energy is Fe −0.06, Ni −0.02, Ir +0.45, Zn +0.03. That splits what two elements cause together equally between them, and would add up to the first part if second order were exact.", "Orbital moments are means over a site's atoms, projected on orthogonalised (Löwdin) atomic orbitals, in second variation, and positive where parallel to the atom's spin.", "The dipolar part is summed over the spin density of the run without spin–orbit coupling. It leaves out each atom's field on itself, taking an atom to be all the points that lie nearest to it.", "In its projected form, r²SCAN sees the spin density only along the direction that is being tested, so a tilt of the spins away from that direction has no exchange field.", "The finest k-mesh has 23,328 points. The directions' energies are summed on it by tetrahedra, which have no smearing but converge more slowly with the k-mesh. The density, the spin and orbital moments and the elements' shares have a Gaussian smearing of 0.1 eV. The PAW data and the cutoff, of 627 eV, are the defaults of the DFT code."]}, "run_times": {"this_property": ["r²SCAN single point (4 atoms, 864 k-points, spin-polarised): 17 s on 4 vCPUs (Intel Xeon).", "NumPy and SciPy, dipolar sum over the spin density: 2 s on 4 vCPUs (Intel Xeon).", "r²SCAN single point with force-theorem magnetic anisotropy, continued from the converged state, 2 runs (4 atoms, 864 k-points, spin-polarised): 2.0 min (6,912-point k-mesh for the non-self-consistent bands) and 4.7 min (23,328-point k-mesh for the non-self-consistent bands) on 4 vCPUs (Intel Xeon).", "Together these used 28 vCPU-minutes."]}}